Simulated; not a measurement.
{"formula": "BaLaMg2", "space_group": "P4/mmm", "property": "plasma frequency and Fermi velocity", "method": {"name": "r²SCAN", "program": "The DFT code and BoltzTraP2 26.3.1", "known_error": "In our tests on 28 metals, its plasma frequencies missed the measured ones by 13% in the median and were mostly too high, most of all in the magnets Fe and FeSn, at 1.7 and 2.6 times the measured."}, "notes": ["BoltzTraP2 interpolated the bands from 147 irreducible k-points. The sums over the Fermi surface are at 300 K, without spin–orbit coupling. The plasma frequency is Drude's, unscreened. All electrons are taken to have one mean free path λ, which isn't calculated. Correlations that make electrons heavier are left out.", "These are the figures of the magnetic order that is given, and can change much with that order."], "caution": "The crystal's structure or ground state is in some doubt; see the notes after the results.", "structure": {"cell": {"a": 4.169, "c": 8.406}, "sites": [["Ba", "1a", 0, 0, 0], ["La", "1b", 0, 0, 0.5], ["Mg", "2h", 0.5, 0.5, 0.2869]], "relaxed_in": "r²SCAN", "starting_structure": "a calculated one from the Alexandria database"}, "values": {"plasma_frequency_eV": 3.16, "rms_fermi_velocity_1e5_m_per_s": 4.14, "resistivity_times_mean_free_path_1e-16_ohm_m2": 21.8, "lowest_plasma_frequency_eV": 2.71, "highest_plasma_frequency_eV": 3.37, "resistivity_times_mean_free_path_along_best_axis_1e-16_ohm_m2": 19.4, "resistivity_times_mean_free_path_along_worst_axis_1e-16_ohm_m2": 29.0, "spin_polarisation_of_current_percent": -14}, "ground_state": {"method": "r²SCAN", "program": "dft", "energy_above_hull_meV_per_atom": 39, "magnetic_order": "ferromagnetic", "kind_of_order_is_decided_in_this_method": false}, "notes_on_the_results": {"notes": ["The plasma frequency is 3.37 eV in the ab plane and 2.71 along c, with a root mean square of 3.16.", "The resistivity times λ is 19.4 × 10⁻¹⁶ Ω m² in the ab plane and 29.0 along c, with a harmonic mean of 21.8.", "The mean plasma frequency is 2.07 eV for the majority spin and 2.39 eV for the minority spin, which add in squares. In these sums the two spins have 0.32 and 0.49 states per eV and atom, with root-mean-square velocities of 4.33 and 4.02 × 10⁵ m/s. With one relaxation time, the current's spin polarisation is 14%, in favour of the minority spin.", "The remaining notes are on the crystal's structure and ground state.", "The magnetic order is undecided, since the lowest states are too close to rank with confidence. DFT often gives a metal weak moments that the real one lacks, so this one's may not be real."]}, "run_times": {"this_property": ["r²SCAN single point with band energies, 3 runs (4 atoms, 1,440 k-points, spin-polarised): from 18 s (bands at 147 k-points) to 22 s (bands at 320 k-points) on 16 vCPUs (AMD EPYC), summing to 60 s.", "BoltzTraP2, band interpolation and Boltzmann transport, 2 runs (4 atoms): 4 s (9 bands, 60 irreducible k-points) and 5 s (12 bands, 147 irreducible k-points) on 4 vCPUs (AMD EPYC).", "Together these used 17 vCPU-minutes."]}}